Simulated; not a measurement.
{"formula": "Cu2Ga2SeS3", "space_group": "C2", "property": "point defect", "of": {"defect": "N on Se's site"}, "method": {"name": "HSE06 supercell at one k-point, with the atoms held where r²SCAN left them after a search in PBEsol, and corrected for its size", "program": "VASP 6.6.1, with our DFT code for the band gap and the permittivities, and pydefect 0.10.1 for the correction", "known_error": "Only two deep acceptors' levels were checked, which were 0.06 and 0.13 eV deeper than measured."}, "notes": ["Charges from +1 to −1 were calculated, in a supercell of 48 atoms whose images lie 10.0 Å apart. There, at one mean-value k-point, away from Γ, VASP relaxed eight defect structures with PBEsol, and then, with r²SCAN, the best at each charge that the defect held. A relaxation stops, often at its first step in the second functional, once it is predicted to gain under 4 meV more in the first or 8 meV in the second, and that gain is counted. One that runs out of steps may have up to 50 meV left. The size correction (after Kumagai and Oba) uses a static permittivity of 9.9 to 10.7 by axis.", "Only the nearest neighbours are listed, so longer bonds may be left out.", "The remaining notes are on the crystal's structure and ground state.", "r²SCAN puts Cu's and Ag's filled d levels too high, so such a compound's gap is typically 0.6 to 1.1 eV too narrow, and can close."], "caution": "Some of these results are doubtful; see the notes after them.", "structure": {"cell": {"a": 11.926, "b": 5.38, "c": 5.397, "beta": 116.67}, "sites": [["Cu", "4c", 0.1324, 0, 0.8679], ["Ga", "4c", 0.1267, 0.4804, 0.3825], ["Se", "2a", 0, 0.7444, 0], ["S", "2b", 0, 0.2353, 0.5], ["S", "4c", 0.2498, 0.2355, 0.2522]], "relaxed_in": "r²SCAN", "starting_structure": "a calculated one from the Open Quantum Materials Database"}, "values": {"host_band_gap_eV": 1.93, "stable_charges": [0, -1], "transition_levels": [{"charges": "0/-1", "above_valence_band_eV": null, "below_conduction_band_eV": null}]}, "ground_state": {"method": "r²SCAN", "program": "our DFT code", "energy_above_hull_meV_per_atom": 5, "magnetic_order": "none"}, "notes_on_the_results": {"notes": ["VASP then ran HSE06 on two of the defect's structures and on the perfect cell, with the atoms held. Those are the states that were stable in r²SCAN or might become so, and the hybrid hasn't tested any other charge. The valence-band top is the perfect cell's highest level, moved by r²SCAN's step from its k-point to the true top, and the gap of 1.9 eV is HSE06's by our DFT code.", "A carrier that is widely spread in r²SCAN isn't shown to be localised in the hybrid. In so small a cell its exchange with itself and the size correction then make its level too deep, so that isn't settled. In our tests such acceptors came out 0.15 to 0.35 eV deeper than measured.", "As the Fermi level rises through the gap, the defect's charge goes from 0 to −1. (0/−1) isn't settled, and came out 0.33 eV above the valence-band top and 1.61 eV below the conduction-band bottom. No positive state was found to be stable in the gap.", "Counting from the valence-band top, the study from r²SCAN's energies, in the same gap, has (0/−1) at 0.08 eV.", "At a charge of −1, it has 2 Ga at 1.90 Å and 2 Cu at 1.99 Å, where Se had 2 Ga at 2.40 Å and 2 Cu at 2.43 Å. At a charge of 0, with one unpaired electron and 70% of the atoms' spin on two Cu and one N, it has 2 Ga at 1.92 Å and 2 Cu at 1.99 Å, where Se had 2 Ga at 2.40 Å and 2 Cu at 2.43 Å."]}, "run_times": {"this_property": ["Our DFT code, r²SCAN single point (8 atoms, 60 k-points): 6 s on 4 vCPUs (AMD EPYC).", "Our DFT code, HSE06 single point (8 atoms, 5×5×5 k-mesh): 72 s on 16 vCPUs (AMD EPYC).", "Our DFT code, r²SCAN single point with band energies (8 atoms, 128 k-points, bands at 4 k-points): 9 s on 4 vCPUs (AMD EPYC).", "Our DFT code, r²SCAN DFPT Γ-point phonons, permittivity and Born charges with their ground state (8 atoms, 128 k-points, 432-point k-mesh for the density and further k-points of its own for the field's response): 2.0 min on 16 vCPUs (AMD EPYC).", "pydefect, finite-size charge corrections, 8 runs: 2 to 3 s each on 4 vCPUs (AMD EPYC), summing to 18 s.", "Its runs, timed or not, include those on the perfect crystal, and the semilocal search for the defect's structures."]}}